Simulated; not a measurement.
{"formula": "Ca4Au3Bi", "space_group": "I4/mmm", "property": "plasma frequency and Fermi velocity", "method": {"name": "r²SCAN", "program": "The DFT code and BoltzTraP2 26.3.1", "known_error": "In our tests on 28 metals, its plasma frequencies missed the measured ones by 13% in the median and were mostly too high, most of all in the magnets Fe and FeSn, at 1.7 and 2.6 times the measured."}, "notes": ["BoltzTraP2 interpolated the bands from 625 irreducible k-points. The sums over the Fermi surface are at 300 K, without spin–orbit coupling. The plasma frequency is Drude's, unscreened. All electrons are taken to have one mean free path λ, which isn't calculated. Correlations that make electrons heavier are left out."], "values": {"plasma_frequency_eV": 4.15, "rms_fermi_velocity_1e5_m_per_s": 6.3, "resistivity_times_mean_free_path_1e-16_ohm_m2": 19.4, "lowest_plasma_frequency_eV": 4.02, "highest_plasma_frequency_eV": 4.2, "resistivity_times_mean_free_path_along_best_axis_1e-16_ohm_m2": 19.0, "resistivity_times_mean_free_path_along_worst_axis_1e-16_ohm_m2": 19.5}, "structure": {"cell": {"a": 5.273, "c": 14.537}, "sites": [["Ca", "8g", 0, 0.5, 0.1302], ["Au", "2a", 0, 0, 0], ["Au", "4e", 0, 0, 0.2451], ["Bi", "2b", 0, 0, 0.5]], "relaxed_in": "r²SCAN", "starting_structure": "a calculated one from the Alexandria database"}, "ground_state": {"method": "r²SCAN", "program": "dft", "energy_above_hull_meV_per_atom": 62, "magnetic_order": "none"}, "notes_on_the_results": {"notes": ["The plasma frequency is 4.20 eV in the ab plane and 4.02 along c, with a root mean square of 4.15. On their own k-mesh, these sums have 0.42 states per eV and atom at the Fermi level.", "The resistivity times λ is 19.5 × 10⁻¹⁶ Ω m² in the ab plane and 19.0 along c, with a harmonic mean of 19.4."]}, "run_times": {"this_property": ["r²SCAN single point with band energies, 2 runs (8 atoms, 243 k-points): 15 s (bands at 46 k-points) and 17 s (bands at 100 k-points) on 4 vCPUs (AMD EPYC).", "r²SCAN single point with band energies, 5 runs (8 atoms, 243 k-points): from 11 s (bands at 264 k-points) to 16 s (bands at 625 k-points) on 16 vCPUs (AMD EPYC), summing to 65 s.", "BoltzTraP2, band interpolation and Boltzmann transport, 4 runs (8 atoms): from 5 s (3 bands, 46 irreducible k-points) to 10 s (4 bands, 625 irreducible k-points) on 4 vCPUs (AMD EPYC), summing to 31 s.", "Together these used 22 vCPU-minutes."]}}